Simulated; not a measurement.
{"formula": "Zr6RuGa2", "space_group": "P-62m", "property": "relaxed structure and formation energy", "method": {"name": "r²SCAN", "program": "dft", "known_error": "On alloys and other crystals with few anions or none in our tests, it missed measured formation enthalpies by 0.05 eV per atom and volumes by 1.5% on average. Its competing phases and elements may have used any of our builds. Put on one zero, their energies agreed within 0.13 meV per atom in nine of ten, but about one magnetic run in fifty ended in another state."}, "notes": ["A learned potential took the relaxation's first steps, and DFT finished it. No distortion of lower symmetry was looked for, except any that an order of spins or orbitals brings, so the crystal may be unstable against one.", "The hull is built from a list of measured and predicted phases of these elements, in the same method. Most of those were relaxed by a learned potential and then loosely by DFT, which in a few left the potential's cell as it was.", "In our tests the cohesive energies of 22 transition metals missed by 0.4 eV per atom on average, and a compound carries its elements' errors in proportion.", "The states at the Fermi level are averaged over about 0.1 eV.", "A label such as Zr1 counts that element's sites, in the structure's order.", "The formation energy is relative to ω-Zr (lower in r²SCAN than its usual form), hcp Ru and α-Ga.", "Our list of phases has no other structure of this formula, so none was compared."], "values": {"formation_energy_eV_per_atom": -0.473, "energy_above_hull_meV_per_atom": 40, "cohesive_energy_eV_per_atom": 5.6, "band_gap_eV": 0.0, "states_at_fermi_level_per_eV_per_atom": 0.97, "unenhanced_sommerfeld_coefficient_mJ_per_K2_per_mol_of_atoms": 2.29, "density_g_per_cm3": 7.17, "volume_Å3_per_atom": 20.28, "magnetic_order": "none", "dimensions_of_bonding": 3, "is_polar": false, "nearest_neighbours_Å": {"Zr–Ru": 2.65, "Zr–Ga": 2.94}, "neighbours": {"Zr1": "4 Ga at 2.94 Å, 8 Zr (2 at 3.16, 4 at 3.27 and 2 at 3.37 Å) and 1 Ru at 3.19 Å", "Zr2": "2 Ru at 2.65 Å (79° apart), 2 Ga at 2.98 Å and 10 Zr at 3.16 to 3.54 Å", "Ru": "9 Zr (6 at 2.65 and 3 at 3.19 Å)", "Ga": "9 Zr (6 at 2.94 and 3 at 2.98 Å)"}, "shortest_distances_of_other_pairs_Å": {"Ru–Ru": 3.37, "Ga–Ga": 3.37}, "lowest_mixture_of_other_formulas": [{"formula": "Zr2Ga", "space_group": "I4/mcm", "share_of_atoms": 0.667, "formation_energy_eV_per_atom": -0.53, "structure_is_from": "the Materials Project"}, {"formula": "ZrRu", "space_group": "Pm-3m", "share_of_atoms": 0.222, "formation_energy_eV_per_atom": -0.72, "structure_is_from": "the Materials Project"}, {"formula": "Zr", "share_of_atoms": 0.111}], "energy_above_that_mixture_meV_per_atom": 40}, "structure": {"cell": {"a": 7.906, "c": 3.372}, "sites": [["Zr", "3f", 0.4041, 0, 0], ["Zr", "3g", 0.7417, 0, 0.5], ["Ru", "1a", 0, 0, 0], ["Ga", "2d", "1/3", "2/3", 0.5]], "relaxed_in": "r²SCAN", "before_relaxation": {"source": "a calculated one from the Alexandria database", "space_group": "P-62m", "cell": {"a": 7.961, "c": 3.357}, "sites": [["Zr", "3f", 0.4032, 0, 0], ["Zr", "3g", 0.7392, 0, 0.5], ["Ru", "1a", 0, 0, 0], ["Ga", "2d", "1/3", "2/3", 0.5]]}}, "notes_on_the_results": {"notes": ["The relaxed crystal is itself among the listed phases, one built by analogy with a form of Zr₆FeGa₂.", "No lower state came from starting with parallel or opposed spins."]}, "run_times": {"relaxation_and_ground_state": ["The learned potential PET-MAD, first guess at the structure, which DFT may not use (9 atoms): 12 s on 4 vCPUs (AMD EPYC).", "r²SCAN single point, 16 runs (9 atoms): from 10 s (300 k-points, light settings) to 35 s (275 k-points, spin-polarised, light settings) on 4 vCPUs (AMD EPYC), summing to 5.5 min.", "r²SCAN single point, 3 runs (18 atoms, spin-polarised, light settings): from 12 s (150 k-points) to 33 s (198 k-points) on 16 vCPUs (AMD EPYC), summing to 65 s.", "r²SCAN relaxation (9 atoms, 275 k-points, 5 steps): 20 s on 4 vCPUs (AMD EPYC).", "r²SCAN relaxation (9 atoms, 735 k-points, 4 steps): 12 s on 16 vCPUs (AMD EPYC).", "r²SCAN single point with band energies (9 atoms, 300 k-points, bands at 140 k-points): 11 s on 16 vCPUs (AMD EPYC).", "Together these used 48 vCPU-minutes."]}}